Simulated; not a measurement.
{"formula": "LuYO2(O2)", "space_group": "Cm", "property": "point defect", "of": {"defect": "C on O's site", "site": ["O", "2a", 0.5872, 0, 0.7842]}, "method": {"name": "r²SCAN supercell at one k-point, searched from several starting structures in PBEsol, corrected for its size, and set against HSE06's band edges", "program": "VASP 6.6.1, with our DFT code for the band edges and the permittivity, and pydefect 0.10.1 for the correction", "known_error": "Twenty-four acceptors' levels were 0.26 eV from measured ones on average, and mostly too deep; formation energies were 0.5 eV off for Schottky and Frenkel pairs, nearly all in halides, and a like calculation of neutral oxygen vacancies was 0.8 eV off."}, "notes": ["The remaining notes are on the crystal's structure and ground state.", "The gap in r²SCAN is typically 20 to 30% too narrow, by our tests."], "caution": "Some of these results are doubtful; see the notes after them.", "values": {"stable_charges": null, "transition_levels": null, "formation_energy_with_fermi_level_at_valence_band_top_eV": null, "formation_energy_with_fermi_level_in_mid_gap_eV": null}, "structure": {"cell": {"a": 6.77, "b": 3.65, "c": 6.103, "beta": 96.04}, "sites": [["Lu", "2a", 0, 0, 0], ["Y", "2a", 0.3635, 0, 0.457], ["O", "2a", 0.0346, 0, 0.3693], ["O", "2a", 0.327, 0, 0.0773], ["O", "2a", 0.5872, 0, 0.7842], ["O", "2a", 0.7745, 0, 0.6817]], "relaxed_in": "r²SCAN", "starting_structure": "a calculated one from the Alexandria database"}, "ground_state": {"method": "r²SCAN", "program": "our DFT code", "energy_above_hull_meV_per_atom": 17, "magnetic_order": "none"}, "notes_on_the_results": {"notes": ["Charges from +4 to −2 were calculated, in a supercell of 66 atoms whose images lie 9.5 Å apart. There, at one mean-value k-point, away from Γ, VASP relaxed 31 defect structures with PBEsol, and then, with r²SCAN, the best at each charge that the defect held. A relaxation stops, often at its first step in the second functional, once it is predicted to gain under 4 meV more in the first or 8 meV in the second, and that gain is counted. One that runs out of steps may have up to 50 meV left. The size correction (after Kumagai and Oba) uses a static permittivity of 10.4 to 11.6 by axis. Of three sites it is on the one that is lowest at a charge of −2, by 0.12 and 6.08 eV in PBEsol. Its other charges were started only there, and on another site its levels may differ. Of the four sites that O has, only three were calculated.", "The band edges are HSE06's, by our DFT code, 5.9 eV apart. Aligned by the mean electrostatic potential, HSE06's valence-band top lies 0.90 eV below r²SCAN's, and its conduction-band bottom 0.61 eV above r²SCAN's, whose gap is 4.35 eV with the supercell's settings. Unless it is said below, a deep level stays put while those edges move, so its depth changes by that edge's shift.", "The defect's levels aren't settled, since at a charge of +2 a run didn't finish or didn't settle.", "The study goes on without counting those runs of the defect, so none of the numbers below is settled. As the Fermi level rises through the gap, the defect's charge goes from +2 to +1, then −1, then −2. (+2/+1) lies 2.00 eV above the valence-band top and 3.85 eV below the conduction-band bottom. (+1/−1) lies 2.35 eV above the valence-band top and 3.50 eV below the conduction-band bottom. It takes more than one electron at once, but there the charge 0 lies 0.08 eV higher, so near that a negative U isn't shown. (−1/−2) lies 4.03 eV above the valence-band top and 1.82 eV below the conduction-band bottom.", "At a charge of −2, it has 2 O at 1.30 to 1.32 Å, where O had 1 O at 1.47 Å, and lies 0.4 Å off the site, and one O atom has moved 1.9 Å towards the defect's site. At a charge of −1, with one unpaired electron and 79% of the atoms' spin on two O, it has 3 O at 1.26 to 1.31 Å, where O had 1 O at 1.47 Å (of which 1 O is now 3.87 Å away), and lies 2.6 Å off the site, and one Lu atom has moved 0.7 Å away from the defect's site. At a charge of +1, with one unpaired electron and 84% of the atoms' spin on two O, it has 3 O at 1.26 to 1.31 Å, where O had 1 O at 1.47 Å (of which 1 O is now 3.87 Å away), and lies 2.7 Å off the site. At a charge of +2, it has 3 O at 1.26 to 1.31 Å, where O had 1 O at 1.47 Å (of which 1 O is now 3.80 Å away), and lies 2.7 Å off the site, and 2 O atoms have moved 0.6 to 0.7 Å off their sites.", "Formation energy, not settled: 5.74 eV with the Fermi level in mid-gap (1.97 eV at the valence-band top and 1.00 eV at the conduction-band bottom), with chemical potentials, counted from the elements at 0 K, of −5.34 eV for C and 0.00 eV for O, in equilibrium with solid Y₂O₂(O₂) (structure by analogy) and solid Y₂O₂(CO₃) (structure by analogy). By these energies the crystal can't form from O₂ at 1000 K and 1 bar (−1.10 eV for O), so, of the growths that its competing phases allow, the one that needs the least of that gas is taken, whether or not it is the best. These energies put the crystal 14 meV per atom above its competing phases of other formulas, which is within the functional's error, so it is taken as level with them, which narrows the chemical potentials' range or fixes them.", "At a charge of +1 the defect can capture an electron from the conduction-band bottom, which frees 3.42 eV. Its luminescence isn't settled, since its levels aren't, so these numbers are only for information. The atoms then move, by 2.6 amu^½ Å in mass-weighted distance, and give 1.25 eV to phonons, so the emission peaks at 2.18 eV. Of that relaxation, 0.25 eV is the correction for the cell's size, mostly for the ions' polarisation beyond it. The motion and its forces are only those within the cell. By the forces that set off that motion, the phonons' mean energy is 64 meV, and so the Huang–Rhys factor is 19. That makes the band 0.67 eV wide at half its height in the cold, and 0.72 eV at 300 K. The two states' parabolas cross 0.95 eV up, which is the classical barrier to capture without light. Any error in HSE06's gap passes into these energies. This capture is at the level (+1/0), 2.43 eV above the valence-band top and 3.42 eV below the conduction-band bottom. That isn't among the levels above, since the state at a charge of 0 misses being stable by 0.08 eV where it comes nearest. In that state, it has 3 O at 1.26 to 1.30 Å, where O had 1 O at 1.47 Å (of which 1 O is now 3.92 Å away), and lies 2.7 Å off the site.", "At a charge of +2 at least one starting structure didn't settle, or rearranged the whole cell, and is left out.", "At a charge of −1, +1 and +2 it has moved so far that it is really an interstitial beside a vacancy. Only the nearest neighbours are listed, so longer bonds may be left out."]}, "run_times": {"this_property": ["Our DFT code, r²SCAN single point (6 atoms, 128 k-points): 10 s on 4 vCPUs (Intel Xeon Platinum 8488C).", "Our DFT code, HSE06 single point with band energies (6 atoms, 75 k-points, bands at 8 k-points): 32 s on 16 vCPUs (AMD EPYC).", "Our DFT code, r²SCAN single point with band energies (6 atoms, 256 k-points, bands at 4 k-points): 7 s on 4 vCPUs (Intel Xeon 6975P-C).", "Our DFT code, r²SCAN DFPT Γ-point phonons, permittivity and Born charges with their ground state (6 atoms, 128 k-points, further k-points of its own for the field's response): 22 s on 4 vCPUs (Intel Xeon 6975P-C).", "pydefect, finite-size charge corrections, 39 runs: 2 to 4 s each on 4 vCPUs, summing to 99 s.", "Its runs, timed or not, include those on the perfect crystal, and any on an element, but not those behind its hull of competing phases."]}}